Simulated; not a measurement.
{"material": "amorphous SiO₂/largely crystalline HfO₂ with an oxide layer of Be", "family": "dipole layers between amorphous silica and largely crystalline hafnia", "design": {"dopant": "Be", "codopant": null, "share": 50}, "added_cations_1e14_per_cm2": {"Be": 7.26}, "method": "Learned potentials made this structure. NEP89 quenched the two films, and PET-MAD relaxed them, and then, with every mass set to 25 u, melted the middle of the stack at 5000 K, held it at 3200 K for 4.5 ps, cooled it to 1400 K in 9 ps and then to 100 K, and relaxed it. r²SCAN at 500 eV (PAW, Γ point, dipole correction) then relaxed it for up to 12 steps, towards 0.12 eV/Å. Atoms tagged 0 stayed where the potentials put them, and those tagged 2 moved as one body. The undoped stacks' and crystalline oxides' values were calculated beforehand in the DFT code, with the same PAW files. A threshold shift is the vacuum step of a blank, which is the same stack with a layer of HfO₂, less this stack's.", "check_against_measurements": "This method missed its check: for six elements, differences between mean shifts were 0.32 V off, where 0.25 was allowed and predicting no change gives 0.44. That supports a large change's direction, and not its size. The other quantities are unchecked. No measured shift was compared for Be.", "limits": "There is no silicon channel, gate metal or fixed charge, and the layer was put at the interface by hand. The potentials have no explicit long-range electrostatics. PET-MAD's energies favour large dipoles more than r²SCAN's do, so it probably exaggerates differences between layers. The slab's free faces can set its gap. The melt's height is fixed by an assumed volume for each oxide, which the added thickness mostly repeats.", "note": "This is one small glass. Its step scatters from glass to glass by 0.6 to 1.2 V, depending on the layer, so only the mean of many is a prediction. A state's shares are as the DFT code divides it among the atoms, and another division would give other shares.", "zero_of_the_shifts": "The blank only adds HfO₂ to HfO₂, which should shift nothing, yet its vacuum step lies 0.26 ± 0.05 V from that of the stack with no layer, for an unknown cause. So the zero of these shifts is unsure by about that much, and those from the blank were mostly more negative than the measured ones.", "threshold_shift_of_all_cells_V": {"mean": 0.151, "standard_error": 0.078, "cells": 127, "mean_from_the_stack_with_no_layer": 0.411}, "r2SCAN": {"vacuum_step_hafnia_less_silica_eV": -1.998, "slab_gap_eV": 3.922, "highest_filled_state_shares": {"Si": 0.03, "O": 0.94, "Hf": 0.0, "Be": 0.03}, "lowest_empty_state_shares": {"Si": 0.0, "O": 0.39, "Hf": 0.61, "Be": 0.0}, "threshold_shift_V": 0.524, "largest_force_left_eV_per_angstrom": 0.103, "dopants": {"Be": {"effective_coordination_number": 3.06, "oxygen_bond_angstrom": 1.554, "share_of_its_oxygens_on_Si": 0.47, "share_of_its_oxygens_on_Hf": 0.68}}, "Si_O_Si_bridges": 40, "oxygens_on_one_Si": 16, "O_O_bonds": 0}, "structure_from_the_learned_potentials": {"cell_angstrom": [10.5, 10.5, 28.0], "elements": "Si Si O O O O O Si O O Si O O O Si O O O Si O O Si Si O O O O Si O O O O Si O Si O Si O Si O O O O O Si O Si Si Si O O Si Si O O O O O O Si O O O O O Si O Si Si O Si O O O O Hf O Hf Hf Hf O O O O O O Hf Hf Hf O O O Hf Hf Hf O O O O O Hf O O O O Hf Hf O O Hf O Hf O O O Hf Hf O O O Hf Hf O O Hf O Hf Hf O Hf O Hf O O O O O O O O O O O O Be O Be Be O Be O O O Be Be Be O Be O O", "tags": "0001110101000000110010010001101100011110110111111000000001011011000101102221221221121121121221121121222211112222121212121211112221221111111122221111111111111111", "positions_angstrom": [[7.484, 8.54, 6.417], [7.099, 0.85, 6.406], [1.597, 6.34, 6.075], [3.286, 2.392, 13.788], [4.72, 6.19, 11.487], [8.545, 7.684, 10.265], [4.735, 9.194, 9.084], [3.055, 8.974, 12.032], [6.748, 2.186, 5.539], [8.614, 9.921, 11.751], [2.865, 2.581, 6.542], [6.34, 3.605, 7.65], [8.898, 7.745, 6.464], [1.711, 3.65, 6.105], [1.023, 4.974, 6.716], [5.766, 0.5, 7.306], [6.01, 7.328, 16.635], [1.338, 9.822, 15.32], [5.43, 6.338, 6.181], [4.28, 2.982, 5.902], [7.043, 0.346, 17.096], [6.027, 9.98, 8.556], [9.657, 0.68, 8.236], [9.833, 2.663, 11.606], [5.428, 6.012, 7.796], [2.886, 7.628, 8.032], [1.308, 4.886, 8.318], [5.064, 7.093, 15.23], [1.872, 8.218, 12.841], [9.919, 5.189, 6.525], [6.915, 10.185, 9.93], [0.237, 6.875, 11.313], [6.574, 5.019, 8.433], [10.076, 2.051, 9.03], [5.82, 3.424, 6.109], [1.436, 3.294, 10.258], [8.628, 9.576, 13.323], [5.693, 1.358, 13.136], [0.446, 7.436, 12.821], [6.456, 7.503, 5.751], [4.968, 3.642, 12.055], [9.681, 4.843, 10.036], [7.07, 8.876, 7.965], [9.739, 8.37, 13.402], [4.904, 4.764, 10.858], [6.31, 4.734, 9.993], [10.415, 6.097, 15.402], [4.874, 2.721, 13.367], [8.332, 9.353, 10.261], [3.097, 2.569, 8.142], [2.08, 8.963, 5.946], [1.762, 10.338, 6.776], [2.645, 7.499, 6.427], [8.332, 1.097, 7.426], [2.472, 10.2, 8.22], [7.482, 9.965, 5.606], [10.321, 6.966, 8.475], [2.641, 8.837, 10.481], [4.007, 6.961, 5.738], [9.793, 6.531, 10.024], [7.811, 2.415, 15.508], [2.395, 1.121, 6.021], [9.457, 9.957, 9.264], [3.693, 4.472, 9.807], [0.201, 0.15, 7.106], [9.241, 6.435, 7.354], [7.943, 5.784, 8.046], [10.289, 3.24, 10.211], [3.154, 8.936, 8.954], [3.31, 10.478, 12.645], [2.41, 3.818, 9.09], [5.884, 4.93, 5.453], [5.589, 4.204, 20.53], [5.591, 7.704, 20.524], [8.116, 0.71, 20.725], [0.143, 7.58, 18.374], [8.114, 7.708, 20.722], [4.332, 0.704, 22.108], [5.616, 0.664, 18.387], [9.582, 4.206, 22.12], [2.862, 7.701, 20.715], [4.592, 8.522, 12.415], [6.88, 4.471, 16.793], [0.342, 0.717, 20.526], [1.014, 1.072, 13.224], [4.31, 9.717, 18.178], [4.334, 4.202, 22.113], [5.228, 10.042, 13.791], [2.978, 9.598, 16.366], [5.622, 2.456, 22.488], [0.1, 4.613, 16.082], [0.338, 4.204, 20.537], [9.582, 7.707, 22.108], [7.893, 6.392, 17.189], [0.285, 4.073, 18.291], [3.183, 2.45, 22.542], [1.25, 9.374, 18.677], [9.21, 3.116, 18.75], [0.374, 9.459, 22.471], [5.88, 6.766, 13.916], [1.751, 9.455, 21.003], [0.34, 7.703, 20.526], [2.866, 0.707, 20.717], [3.184, 9.452, 22.529], [10.424, 2.202, 16.762], [0.723, 0.82, 18.266], [5.68, 4.22, 18.419], [9.939, 2.799, 14.189], [8.433, 5.962, 22.541], [9.586, 0.708, 22.111], [5.593, 0.714, 20.528], [1.747, 2.454, 21.016], [3.253, 7.785, 17.419], [5.622, 9.455, 22.475], [6.813, 2.416, 18.897], [6.998, 5.956, 21.013], [3.515, 2.36, 16.02], [8.114, 4.207, 20.734], [2.444, 3.873, 16.753], [3.184, 5.957, 22.539], [5.054, 7.765, 18.444], [7.001, 9.459, 21.012], [1.479, 2.538, 18.983], [9.494, 5.827, 18.283], [8.372, 1.923, 17.431], [4.312, 0.465, 15.451], [4.331, 7.701, 22.103], [1.746, 5.951, 21.016], [8.435, 9.458, 22.54], [2.718, 5.853, 17.031], [0.373, 5.959, 22.487], [6.998, 2.458, 21.018], [6.752, 9.322, 18.934], [8.807, 8.218, 17.695], [9.283, 0.24, 18.087], [4.765, 2.497, 17.582], [6.717, 6.042, 18.9], [3.952, 5.963, 15.501], [5.306, 3.319, 14.853], [4.269, 5.667, 18.355], [8.435, 2.457, 22.547], [5.622, 5.956, 22.48], [0.374, 2.454, 22.49], [2.863, 4.203, 20.73], [8.046, 9.652, 17.916], [8.855, 6.428, 15.462], [2.499, 1.189, 13.128], [10.446, 3.184, 15.541], [0.54, 6.219, 13.913], [0.482, 0.116, 14.333], [0.861, 6.982, 16.463], [7.115, 9.414, 13.855], [1.478, 5.912, 18.816], [5.185, 7.059, 12.582], [0.009, 2.228, 12.868], [8.837, 1.79, 14.532], [4.33, 8.564, 15.086], [6.683, 3.476, 15.567], [2.412, 0.983, 17.068], [9.305, 0.274, 14.253]]}, "structure_after_r2SCAN": {"cell_angstrom": [10.5, 10.5, 28.0], "elements": "Si Si O O O O O Si O O Si O O O Si O O O Si O O Si Si O O O O Si O O O O Si O Si O Si O Si O O O O O Si O Si Si Si O O Si Si O O O O O O Si O O O O O Si O Si Si O Si O O O O Hf O Hf Hf Hf O O O O O O Hf Hf Hf O O O Hf Hf Hf O O O O O Hf O O O O Hf Hf O O Hf O Hf O O O Hf Hf O O O Hf Hf O O Hf O Hf Hf O Hf O Hf O O O O O O O O O O O O Be O Be Be O Be O O O Be Be Be O Be O O", "tags": "0001110101000000110010010001101100011110110111111000000001011011000101102221221221121121121221121121222211112222121212121211112221221111111122221111111111111111", "positions_angstrom": [[7.484, 8.54, 6.417], [7.099, 0.85, 6.406], [1.597, 6.34, 6.075], [3.179, 2.353, 13.662], [4.674, 6.208, 11.406], [8.504, 7.669, 10.224], [4.735, 9.194, 9.084], [3.021, 8.93, 12.008], [6.748, 2.186, 5.539], [8.589, 9.877, 11.725], [2.865, 2.581, 6.542], [6.34, 3.605, 7.65], [8.898, 7.745, 6.464], [1.711, 3.65, 6.105], [1.023, 4.974, 6.716], [5.766, 0.5, 7.306], [5.833, 7.31, 16.497], [1.186, 9.826, 15.254], [5.43, 6.338, 6.181], [4.28, 2.982, 5.902], [6.865, 0.308, 16.905], [6.027, 9.98, 8.556], [9.657, 0.68, 8.236], [9.749, 2.669, 11.54], [5.428, 6.012, 7.796], [2.886, 7.628, 8.032], [1.308, 4.886, 8.318], [4.912, 7.076, 15.09], [1.877, 8.13, 12.835], [9.919, 5.189, 6.525], [6.913, 10.199, 9.918], [0.214, 6.912, 11.264], [6.574, 5.019, 8.433], [10.076, 2.051, 9.03], [5.82, 3.424, 6.109], [1.42, 3.302, 10.26], [8.57, 9.531, 13.288], [5.587, 1.336, 13.038], [0.418, 7.414, 12.782], [6.456, 7.503, 5.751], [4.89, 3.641, 11.974], [9.665, 4.855, 10.012], [7.07, 8.876, 7.965], [9.733, 8.369, 13.392], [4.874, 4.779, 10.798], [6.309, 4.738, 9.99], [10.243, 6.055, 15.261], [4.766, 2.703, 13.259], [8.313, 9.338, 10.226], [3.097, 2.569, 8.142], [2.08, 8.963, 5.946], [1.762, 10.338, 6.776], [2.645, 7.499, 6.427], [8.332, 1.097, 7.426], [2.472, 10.2, 8.22], [7.482, 9.965, 5.606], [10.321, 6.966, 8.475], [2.598, 8.826, 10.463], [4.007, 6.961, 5.738], [9.764, 6.537, 9.999], [7.67, 2.406, 15.34], [2.395, 1.121, 6.021], [9.454, 9.951, 9.257], [3.681, 4.491, 9.742], [0.201, 0.15, 7.106], [9.241, 6.435, 7.354], [7.943, 5.784, 8.046], [10.271, 3.257, 10.177], [3.154, 8.936, 8.954], [3.224, 10.425, 12.643], [2.392, 3.811, 9.08], [5.884, 4.93, 5.453], [5.387, 4.179, 20.351], [5.389, 7.679, 20.345], [7.914, 0.686, 20.546], [-0.039, 7.572, 18.194], [7.912, 7.684, 20.542], [4.13, 0.679, 21.929], [5.418, 0.641, 18.174], [9.38, 4.181, 21.94], [2.66, 7.676, 20.536], [4.586, 8.533, 12.327], [6.723, 4.459, 16.629], [0.14, 0.692, 20.347], [0.911, 1.044, 13.126], [4.128, 9.666, 18.079], [4.132, 4.177, 21.934], [5.171, 10.037, 13.742], [2.845, 9.564, 16.254], [5.42, 2.431, 22.308], [-0.078, 4.586, 15.972], [0.136, 4.179, 20.358], [9.38, 7.682, 21.929], [7.724, 6.387, 17.024], [0.103, 4.07, 18.148], [2.981, 2.425, 22.363], [1.082, 9.346, 18.508], [8.994, 3.139, 18.534], [0.172, 9.434, 22.292], [5.799, 6.752, 13.826], [1.549, 9.43, 20.824], [0.138, 7.678, 20.347], [2.664, 0.682, 20.538], [2.982, 9.427, 22.35], [10.254, 2.129, 16.591], [0.556, 0.792, 18.077], [5.517, 4.194, 18.245], [9.831, 2.793, 14.068], [8.231, 5.937, 22.362], [9.384, 0.683, 21.932], [5.391, 0.689, 20.349], [1.545, 2.429, 20.837], [3.077, 7.742, 17.264], [5.42, 9.43, 22.296], [6.634, 2.365, 18.717], [6.796, 5.932, 20.834], [3.349, 2.328, 15.873], [7.912, 4.182, 20.554], [2.264, 3.839, 16.569], [2.982, 5.932, 22.36], [4.868, 7.718, 18.293], [6.799, 9.434, 20.832], [1.279, 2.513, 18.807], [9.307, 5.835, 18.135], [8.2, 1.88, 17.259], [4.248, 0.443, 15.422], [4.129, 7.676, 21.924], [1.544, 5.926, 20.836], [8.233, 9.433, 22.36], [2.546, 5.817, 16.848], [0.171, 5.934, 22.308], [6.796, 2.433, 20.839], [6.583, 9.31, 18.757], [8.63, 8.214, 17.5], [9.1, 0.212, 17.944], [4.579, 2.508, 17.439], [6.531, 6.026, 18.73], [3.787, 5.952, 15.331], [5.172, 3.305, 14.74], [4.089, 5.614, 18.163], [8.233, 2.432, 22.368], [5.42, 5.931, 22.301], [0.172, 2.429, 22.311], [2.661, 4.178, 20.551], [7.863, 9.637, 17.741], [8.68, 6.365, 15.293], [2.395, 1.146, 13.027], [10.31, 3.158, 15.424], [0.43, 6.134, 13.8], [0.361, 0.108, 14.244], [0.677, 6.962, 16.302], [7.054, 9.361, 13.81], [1.298, 5.892, 18.645], [5.163, 7.073, 12.48], [-0.069, 2.216, 12.777], [8.72, 1.793, 14.386], [4.18, 8.548, 14.954], [6.556, 3.475, 15.408], [2.286, 0.964, 16.946], [9.204, 0.276, 14.182]]}, "run_times": ["melt and quench of 2 cells with the learned potential PET-MAD, 64 runs (160 atoms): 2,552 to 5,423 s each on 4 vCPUs (AMD EPYC, Intel Xeon).", "r²SCAN relaxation, 127 runs (160 atoms): 100 to 763 s each on 16 vCPUs (AMD EPYC, Intel Xeon).", "HSE06 single point, 4 runs (160 atoms): 381 to 795 s each on 16 vCPUs (AMD EPYC, Intel Xeon)."]}